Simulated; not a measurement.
{"series": "Interstitial As at the dislocations of Si", "what_changes": "the dislocation", "about": "These values are gathered from the members' own records, and the series may have further members that aren't given here. A pair of members is compared in the methods that have both. The methods disagree on it if two put it in opposite orders, each by more than any stated margin, and it's otherwise too close to tell if one is within that margin. Signs are counted likewise. A percentage is null where the mean size is within the margin. Agreement between methods doesn't show that they're right.", "quantities": [{"quantity": "the binding energy at the best place found, with the Fermi level at mid-gap unless a note says otherwise, in eV (positive for attraction)", "methods_and_checks": ["Plane-wave PAW DFT, on periodic arrays of dislocations 1 to 4 nm apart. r²SCAN relaxed the structures, and the other methods are single points. This kind of calculation missed its small check against measurements. In Si, r²SCAN binds neutral O 44% and neutral B 90% more strongly than measured, and neutral Au 53% more weakly, though measurements average over sites. A weaker check of sites, mostly against images of nitride alloys, passed with 9 of 10: in eight cases in GaN, AlN and diamond (four from one experiment) r²SCAN puts the solute on the observed side of the core, as its size alone would, and in GaN it picks the dislocation that gathers more Al, but not the one that gathers more Mg. Binding energies in other hosts, and the charge levels, are unchecked."], "members": [{"member": "30° Shockley partial", "r²SCAN": 2.07, "HSE06": 2.07, "dielectric-dependent r²SCAN hybrid": 2.13}, {"member": "90° Shockley partial (double period)", "note": "Its charge is +1 at the core and 0 in the perfect crystal. Its record lists doubts.", "r²SCAN": 2.87, "HSE06": 2.91, "dielectric-dependent r²SCAN hybrid": 2.95}, {"member": "90° Shockley partial (single period)", "note": "Its record lists other doubts.", "r²SCAN": 2.64, "HSE06": 2.63, "dielectric-dependent r²SCAN hybrid": 2.72}, {"member": "Frank partial of interstitial type", "note": "Its charge is +1 at the core and 0 in the perfect crystal.", "r²SCAN": 2.71, "HSE06": 2.8, "dielectric-dependent r²SCAN hybrid": 2.8}, {"member": "Frank partial of vacancy type", "note": "Its charge is +1 at the core and 0 in the perfect crystal.", "r²SCAN": 2.76, "HSE06": 2.84, "dielectric-dependent r²SCAN hybrid": 2.85}, {"member": "perfect 60° dislocation (glide set)", "note": "In r²SCAN the clean cell would itself take up charge at that Fermi level, so the neutral line isn't the true reference there.", "r²SCAN": 3.09, "HSE06": 3.05, "dielectric-dependent r²SCAN hybrid": 3.14}, {"member": "Lomer edge dislocation", "note": "Its charge is −1 at the core and 0 in the perfect crystal. Its record lists doubts.", "r²SCAN": 3.23, "HSE06": 3.1, "dielectric-dependent r²SCAN hybrid": 3.26}, {"member": "perfect screw dislocation (glide set)", "note": "Its charge is −1 at the core and 0 in the perfect crystal.", "r²SCAN": 3.45, "HSE06": 3.37, "dielectric-dependent r²SCAN hybrid": 3.49}], "agreement": {"margin": 0.03, "all methods": {"on_each_member's_sign": {"agree": 8, "disagree": 0}, "on_each_pair's_order": {"agree": 28, "disagree": 0}}, "HSE06 against r²SCAN": {"on_each_member's_sign": {"agree": 8, "disagree": 0}, "on_each_pair's_order": {"agree": 28, "disagree": 0}, "mean_difference": -0.00625, "mean_absolute_difference_as_percent_of_the_mean_size": 2.1, "mean_absolute_difference_in_changes_between_members_as_percent_of_their_mean_size": 18.7}, "dielectric-dependent r²SCAN hybrid against r²SCAN": {"on_each_member's_sign": {"agree": 8, "disagree": 0}, "on_each_pair's_order": {"agree": 28, "disagree": 0}, "mean_difference": 0.065, "mean_absolute_difference_as_percent_of_the_mean_size": 2.3, "mean_absolute_difference_in_changes_between_members_as_percent_of_their_mean_size": 5.6}}}]}